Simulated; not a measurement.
{"formula": "ZnTe", "space_group": "F-43m", "property": "point defect", "of": {"defect": "In on Zn's site"}, "method": {"name": "HSE06 supercell at one k-point, with the atoms relaxed from where r²SCAN+rVV10 left them after a search in PBEsol, and corrected for its size, with r²SCAN+rVV10's changes of energy in a larger supercell of 128 atoms", "program": "VASP 6.6.1, with our DFT code for the band gap and the permittivities, and pydefect 0.10.1 for the correction", "known_error": "Twenty donors' levels were 0.13 eV from measured ones on average, but the eight deeper than 0.1 eV were 0.3 off and the worst 1.2; those tests had no larger supercell and no relaxation in the hybrid."}, "notes": ["Charges from +1 to −1 were calculated, in a supercell of 54 atoms whose images lie 12.9 Å apart. There, at one mean-value k-point, away from Γ, VASP relaxed ten defect structures with PBEsol, and then, with r²SCAN+rVV10, the best at each charge that the defect held. A relaxation stops, often at its first step in the second functional, once it is predicted to gain under 4 meV more in the first or 8 meV in the second, and that gain is counted. One that runs out of steps may have up to 50 meV left. The size correction (after Kumagai and Oba) uses a static permittivity of 10.3.", "Only the nearest neighbours are listed, so longer bonds may be left out.", "The remaining notes are on the crystal's structure and ground state.", "The gap in r²SCAN+rVV10 is typically 20 to 30% too narrow, by our tests.", "With spin–orbit coupling a gap in r²SCAN+rVV10 is usually too narrow, so it needn't be nearer the real one than the gap without."], "caution": "Some of these results are doubtful; see the notes after them.", "values": {"host_band_gap_eV": 2.32, "stable_charges": null, "transition_levels": [{"charges": "+1/-1", "above_valence_band_eV": null, "below_conduction_band_eV": null}]}, "structure": {"cell": {"a": 6.082}, "sites": [["Zn", "4a", 0, 0, 0], ["Te", "4c", 0.25, 0.25, 0.25]], "relaxed_in": "r²SCAN+rVV10", "starting_structure": "a measured one from the Crystallography Open Database"}, "ground_state": {"method": "r²SCAN+rVV10", "program": "our DFT code", "energy_above_hull_meV_per_atom": 0, "magnetic_order": "none"}, "notes_on_the_results": {"notes": ["VASP then relaxed the perfect cell and four of the defect's structures in HSE06, on the same lattice but without dispersion forces. The perfect cell's atoms hardly moved. The valence-band top is the perfect cell's highest level, moved by r²SCAN's step from its k-point to the true top, and the gap of 2.3 eV is HSE06's by our DFT code. These values leave out spin–orbit coupling, which narrows the ground state's gap by 0.28 eV.", "With r²SCAN+rVV10, VASP also relaxed the states that are stable or nearly so in a larger supercell, of 128 atoms whose images lie 17.2 Å apart, and corrected them likewise. That changed their energies by −0.01 eV at +1, −0.05 eV at 0 and +0.01 eV at −1. HSE06 wasn't run in that cell, and its energies at those charges are given the same changes.", "As the Fermi level rises through the gap, the defect's charge seems to go from +1 to −1. (+1/−1) isn't settled: at a charge of 0, the study in r²SCAN, with self-interaction taken out, traps its electron, and the hybrid binds it less than that study does, and by under 0.6 eV if at all, starting from a structure from that study. Whatever that state's energy, the charges +1 and −1 cross 2.00 eV above the valence-band top and 0.32 eV below the conduction-band bottom, so the donor level is at least that deep. The charge of −1 may not be stable at all, since the state at a charge of 0 may lie lower.", "Counting from the valence-band top, the study from r²SCAN+rVV10's energies, in the same gap, has (+1/0) at 1.88 eV; (0/−1) unsettled at 1.88 eV. That study's energy at a charge of 0 isn't plain r²SCAN's, whose self-interaction tends to spread a carrier. The trapped electron's energy is taken from its orbital, as calculated in the same structure without that carrier. Not all of that study's levels are settled.", "At a charge of +1, it has 4 Te at 2.78 Å, where Zn had 4 Te at 2.63 Å. At a charge of −1, it has 6 Te at 2.91 to 3.55 Å and 3 Zn at 3.09 Å, where Zn had 4 Te at 2.63 Å, and lies 1.9 Å off the site.", "The defect's own relaxation in HSE06 gained 0.00 eV at +1 and 0.01 eV at −1. With self-interaction taken out, the study in r²SCAN traps an electron 0.45 eV from the conduction-band bottom, at a charge of 0. Methods can differ by half an eV or more on such a carrier, even on one structure.", "These further numbers aren't settled. A state at a charge of 0 isn't counted, since a carrier is bound less than in r²SCAN with its self-interaction taken out. If it is counted, then by HSE06's own states, at +1, 0 and −1, the metastable (+1/0) lies 0.20 eV below the conduction-band bottom."]}, "run_times": {"this_property": ["Our DFT code, r²SCAN single point, 2 runs (2 atoms): 4 s (6×6×6 k-mesh) and 5 s (9×9×9 k-mesh) on 4 vCPUs (AMD EPYC).", "Our DFT code, r²SCAN single point with band energies, 3 runs (2 atoms): from 3 s (6×6×6 k-mesh, bands at 9 k-points) to 4 s (6×6×6 k-mesh, bands at 45 k-points) on 4 vCPUs (AMD EPYC), summing to 10 s.", "Our DFT code, HSE06 single point with band energies (2 atoms, 6×6×6 k-mesh, bands at 3 k-points): 14 s on 16 vCPUs (AMD EPYC).", "Our DFT code, r²SCAN DFPT Γ-point phonons, permittivity and Born charges with their ground state (2 atoms, 7×7×7 k-mesh, 7×7×7 k-mesh for the density and further k-points of its own for the field's response): 13 s on 4 vCPUs (AMD EPYC).", "pydefect, finite-size charge corrections, 19 runs: 2 to 4 s each on 4 vCPUs, summing to 50 s.", "Its runs, timed or not, include those on the perfect crystal, and the semilocal search for the defect's structures."]}}